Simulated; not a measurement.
{"material": "amorphous Ti₇₃Ta₁₄Zn₁₃ oxide", "family": "optical oxide films and glasses", "design": {"base": "Ti", "second": "Ta", "second_percent": 14, "third": "Zn", "third_percent": 13, "fourth": null, "fourth_percent": 0}, "nominal_atomic_percent": {"O": 65.99, "Ta": 4.76, "Ti": 24.83, "Zn": 4.42}, "method": "The learned potential PET-MAD-S 1.6 cooled 6 melts of about 99 atoms (starting temperature 2900 to 3400 K) at 63 to 76 K/ps, with its pressure corrected to DFT's, to 45% of their starting temperature, and then to 300 K in a few ps. r²SCAN+rVV10 then relaxed each glass's atoms and volume at 0 K. Springs kept the hot anions from pairing. So fast a quench leaves more disorder than a real glass has, and the composition may really crystallise or unmix. VASP then calculated the cells in r²SCAN+rVV10 at one k-point, without spin. A learned potential proposes how the ions follow a strain or a field, and directions in which it slides are pinned. That can leave one cell's modulus a fifth too high. The moduli are Voigt's averages, an upper bound. Neighbours are counted within 1.32 times the cation's usual distance to its three nearest anions, and their means are over the cations. The mean bond length averages each kind of bond's median. The formation energy is from the elements' crystals and molecules, with no correction. The electrons' responses are plain r²SCAN's. The spectrum is of independent electrons on a finer mesh, with the empty bands raised by HSE06's shift. Tauc's line is fitted where α is 30,000 to 200,000 per cm, and no gap is given where it ends well below the cells' lowest transitions. The index is at 633 nm, from ε∞ in a finite field, with that spectrum's dispersion.", "check_against_measurements": {"summary": "Against measurements on dense films and bulk glasses of oxides and oxynitrides, this method's mean error, and its root-mean-square error in a change, were: density 1% low and 5% (45 cases); Young's modulus 18% low and 21% (29 cases); index 1% high and 3% (34 cases); dielectric constant κ 3% low and 37% (76 cases); Tauc gap 13% low and 23% (31 cases, and 1 with no value). Over amorphous materials of all sorts, they were 1% high and 2% for 50 bond lengths, and 1% high and 13% for 53 coordination numbers. No formation energy or thermal conductivity was compared.", "properties": {"density": {"bar": "met", "least_change_taken_as_resolved": "12%"}, "Young's modulus": {"bar": "missed, with an error in a change of 21% (23% among films), against a bar of 11% and 64% for predicting no change", "least_change_taken_as_resolved": "26%"}, "refractive index": {"bar": "missed, with an error in a change of 4.1% among films, against a bar of 3.5% and 19% for predicting no change", "least_change_taken_as_resolved": "7%"}, "dielectric constant κ": {"bar": "missed, with an error in a change of 37% (45% among films), against a bar of 15% and 90% for predicting no change", "least_change_taken_as_resolved": "57%"}, "Tauc gap": {"bar": "missed, with an error in a change of 23%, against a bar of 9% and 39% for predicting no change", "least_change_taken_as_resolved": "26%"}, "mean bond length": {"bar": "missed, with an error in a change of 2.7% among films, against a bar of 2% and 22% for predicting no change", "least_change_taken_as_resolved": "4%"}, "mean coordination number": {"bar": "missed, with an error in a change of 13% (15% among films), against a bar of 10% and 69% for predicting no change", "least_change_taken_as_resolved": "17%"}}}, "density_g_per_cm3": {"mean": 4.832, "standard_error": 0.065, "cells": 6}, "youngs_modulus_gpa": {"mean": 120.651, "standard_error": 4.571, "cells": 6}, "refractive_index": {"mean": 2.33, "standard_error": 0.027, "cells": 4}, "static_dielectric_constant": {"mean": 27.132, "standard_error": 1.495, "cells": 4}, "tauc_gap_ev": {"mean": 4.097, "standard_error": 0.044, "cells": 4}, "mean_coordination": {"mean": 5.562, "standard_error": 0.085, "cells": 6}, "mean_bond_length_angstrom": {"mean": 1.956, "standard_error": 0.007, "cells": 6}, "formation_energy_ev_per_atom": {"mean": -3.096, "standard_error": 0.007, "cells": 6}, "neighbours": {"O": {"Ta": {"number": 0.42, "median_distance_angstrom": 1.971}, "Ti": {"number": 2.125, "median_distance_angstrom": 1.944}, "Zn": {"number": 0.328, "median_distance_angstrom": 2.018}}, "Ta": {"O": {"number": 5.893, "median_distance_angstrom": 1.971}}, "Ti": {"O": {"number": 5.642, "median_distance_angstrom": 1.944}}, "Zn": {"O": {"number": 4.778, "median_distance_angstrom": 2.018}}}, "spectrum": {"note": "Near and below the gap it includes the defect states that so fast a quench leaves.", "photon_energy_ev": [3.1, 3.6, 4.1, 4.6, 5.1, 5.6, 6.1, 6.6, 7.1], "epsilon_2": [0.0, 0.0, 0.038, 1.226, 4.129, 6.252, 6.597, 6.222, 5.773]}, "notes_on_the_results": {"remarks": ["HSE06's highest filled and lowest empty levels at Γ, which may be a defect's, lie 4.14, 4.21, 4.20, 4.11 eV apart in the cells. It puts the six levels on each side of the gap 1.21 eV further apart, on average, than r²SCAN does.", "Tauc's line is fitted to the cells' mean r²SCAN spectrum of independent electrons, raised by that much, where α is 30,000 to 200,000 cm⁻¹. α first reaches 10,000 cm⁻¹ at 4.20 eV and 100,000 cm⁻¹ at 4.65 eV.", "The cells' own indices are 2.305, 2.277, 2.336, 2.401, and those cells' mean density is 4.778 g/cm³."]}, "run_times": ["melt and quench on the learned potential PET-MAD-S 1.6 (with VASP's single points, to correct its pressure), 6 runs (97 to 101 atoms): 7,579 to 8,057 s each on 4 vCPUs (AMD EPYC).", "r²SCAN+rVV10 relaxation in VASP, 6 runs (97 to 101 atoms): 497 to 3,652 s each on 16 vCPUs (AMD EPYC, Intel Xeon).", "r²SCAN response to a field in VASP, 4 runs (97 to 101 atoms): 1,186 to 1,899 s each on 16 vCPUs (AMD EPYC, Intel Xeon).", "r²SCAN+rVV10 force constants in VASP, 4 runs (97 to 101 atoms): 1,272 to 3,764 s each on 16 vCPUs (AMD EPYC).", "r²SCAN+rVV10 elastic constants in VASP, 6 runs (97 to 101 atoms): 2,210 to 6,955 s each on 16 vCPUs (AMD EPYC).", "HSE06 levels in VASP, 4 runs (97 to 101 atoms): 186 to 1,175 s each on 16 vCPUs (AMD EPYC, Intel Xeon).", "r²SCAN optical spectrum in VASP, 4 runs (97 to 101 atoms): 517 to 1,228 s each on 16 vCPUs (AMD EPYC, Intel Xeon)."]}